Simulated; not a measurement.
{"material": "amorphous Si₃₃Te₆₇", "nominal_atomic_percent": {"Si": 33.0, "Te": 67.0}, "how_its_cells_were_made": "A learned potential (a NEP) cooled 6 melts of about 100 atoms (starting temperature 1200 K) at 0.7 K/ps, under 0.3 GPa, and another, PET-MAD, annealed them. VASP, in r²SCAN+rVV10 without spin, then relaxed each glass's atoms and volume at 0 K. The melts were cooled under a load, which was chosen to bring six trial glasses near their measured densities. So fast a quench leaves more disorder than a real glass has, and the composition may really crystallise or unmix.", "cell": "Number 6 of 6. One cell's values scatter about the glass's.", "atoms_in_the_cell": {"Si": 33, "Te": 67}, "structure": {"method": "A learned potential's quench, last relaxed in r²SCAN+rVV10 by our DFT code.", "cubic_cell_side_angstrom": 15.409, "positions_angstrom": {"Si": [[13.31, 8.12, 10.11], [7.69, 7.79, 11.64], [0.83, 11.44, 1.8], [14.05, 10.86, 4.17], [0.1, 1.48, 2.02], [1.01, 13.89, 9.15], [1.56, 5.83, 11.59], [4.43, 0.37, 9.37], [8.56, 13.21, 3.85], [14.09, 7.86, 6.53], [5.61, 13.94, 8.43], [0.17, 8.02, 9.57], [5.22, 7.23, 2.08], [14.34, 4.55, 4.28], [13.53, 11.8, 11.22], [11.49, 1.63, 9.11], [1.7, 13.55, 1.26], [0.23, 1.27, 15.09], [8.96, 6.99, 3.55], [5.76, 6.63, 5.47], [4.27, 12.37, 7.27], [12.05, 0.91, 0.62], [8.86, 14.29, 0.14], [12.37, 14.88, 9.33], [14.89, 8.69, 13.31], [11.28, 13.1, 5.83], [6.24, 10.25, 9.85], [5.98, 15.19, 13.18], [8.26, 7.84, 0.1], [8.21, 1.06, 0.69], [7.12, 5.95, 2.57], [6.54, 13.99, 4.78], [9.17, 4.21, 10.19]], "Te": [[10.7, 13.31, 8.29], [10.05, 8.45, 1.8], [12.48, 5.02, 2.69], [13.79, 12.82, 5.72], [12.5, 14.06, 11.72], [12.12, 10.31, 9.74], [4.32, 6.83, 13.89], [0.36, 7.93, 0.08], [4.12, 10.14, 8.46], [7.79, 1.63, 3.08], [13.09, 3.15, 10.32], [13.96, 3.51, 6.53], [13.74, 10.91, 13.59], [0.3, 14.2, 14.67], [12.42, 6.77, 8.17], [3.85, 13.8, 13.36], [13.72, 11.4, 1.72], [14.6, 0.01, 8.26], [11.1, 4.46, 11.76], [7.79, 5.34, 0.22], [2.01, 2.68, 14.01], [3.94, 5.1, 11.78], [1.58, 8.5, 11.69], [13.27, 0.72, 2.82], [7.95, 12.4, 1.52], [6.07, 1.63, 14.92], [6.97, 12.65, 10.1], [0.59, 11.96, 10.72], [3.8, 2.14, 7.76], [10.18, 2.6, 0.35], [0.08, 4.68, 13.28], [5.62, 9.23, 12.07], [7.53, 5.22, 11.94], [13.41, 1.97, 14.19], [5.39, 0.3, 3.35], [6.31, 3.74, 7.99], [1.71, 15.26, 3.11], [13.22, 7.01, 12.41], [8.18, 8.69, 9.31], [2.18, 10.09, 0.11], [6.06, 9.1, 0.58], [12.57, 8.93, 4.84], [11.64, 1.93, 6.56], [9.65, 11.29, 5.11], [4.89, 6.09, 7.77], [1.99, 13.38, 6.89], [2.39, 15.27, 10.75], [9.01, 5.33, 8.04], [6.23, 4.42, 4.33], [1.14, 10.49, 4.12], [0.75, 3.83, 2.64], [8.18, 13.91, 13.17], [9.39, 8.57, 13.38], [11.33, 13.94, 0.27], [4.08, 12.85, 0.61], [4.0, 7.92, 4.17], [0.3, 9.53, 7.57], [9.1, 1.63, 9.94], [7.86, 8.1, 5.54], [0.84, 5.63, 9.18], [7.31, 15.04, 6.94], [10.51, 5.29, 4.62], [10.3, 14.96, 4.4], [0.37, 6.36, 5.37], [3.62, 5.64, 0.91], [5.09, 11.94, 4.93], [5.76, 1.44, 11.26]]}}, "density": {"method": "The volume that VASP's r²SCAN+rVV10 gave after the learned potential's quench.", "known_error": "It was about 4% under the measured density in 32 chalcogenide glasses and films.", "g_per_cm3": 4.3}, "thermal_conductivity": {"method": "Calculated by the harmonic theory of Allen and Feldman, in r²SCAN+rVV10 without spin, by our plane-wave PAW DFT code. That relaxed the cell's atoms again at its volume, to 0.003 eV/Å, and found its force constants by perturbation theory, at 300 eV and Γ. They were interpolated to 4×4×4 wavevectors, with the long-ranged forces of the Born charges. A mode's diffusivity sums its couplings to the others by the heat flux, and we gave that sum's delta function a Gaussian's standard deviation of 0.34 meV, which is four spacings of the lower half of the modes. The modes have Bose–Einstein statistics, and the structure is frozen at every temperature. Anharmonicity, the long free paths of sound waves, any electrons' heat and a film's interfaces are left out.", "known_error": "It usually reads low, and it failed its check on changes. For about 35 chalcogenide glasses and films at room temperature, it gave a median of about 0.75 of the measured value, and 0.6 to 1.15 for eight in ten. Most bulk selenides read about 0.7, as did Ge₂Sb₂Te₅, the best-measured film, while one laboratory's films and two Te-rich glasses mostly read high. It followed the changes among bulk Ge–Ga–Se glasses, but among like tellurides it did worse than assuming none. Other temperatures are unchecked, and many such glasses soften or crystallise below 600 K.", "at_300_k_w_per_m_k": 0.119, "along_x_y_and_z_at_300_k_w_per_m_k": [0.114, 0.111, 0.131], "by_temperature_w_per_m_k": {"100 K": 0.105, "150 K": 0.112, "200 K": 0.115, "250 K": 0.118, "300 K": 0.119, "400 K": 0.12, "500 K": 0.121, "600 K": 0.121}}, "dielectric_response": {"method": "Perturbation theory in r²SCAN+rVV10 by our DFT code, on one shifted k-point, with the ions' part from the harmonic modes at Γ. One soft mode can dominate that part in a cell.", "known_error": "These weren't checked against measurements, and defect levels in a quenched cell's gap can inflate them. In 99 chalcogenide cells the electronic constant was a median 6% above that of a method in VASP, and the static one 9%.", "electronic_dielectric_constant": 8.15, "static_dielectric_constant": 10.5, "mean_born_charges_e": {"Si": 1.69, "Te": -0.83}}, "run_times": ["r²SCAN+rVV10 relaxation, perturbation theory with a field and Allen–Feldman sums in our DFT code (100 atoms): 2,357 s on 16 vCPUs (AMD EPYC)."]}